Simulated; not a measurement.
{"formula": "LaZnFeSnO6", "space_group": "Pc", "property": "infrared spectrum", "method": {"name": "r²SCAN+U (U = 2.5 eV on Fe), from the harmonic vibrations at Γ and the Born charges, with those charges from Berry phases, and with the electronic permittivity in HSE06", "program": "dft", "known_error": "In our tests of r²SCAN on 200 measured infrared and Raman lines of 41 crystals, half of the frequencies were within 1.6% and nine in ten within 7%, soft ones worst, but no intensity was compared with a measurement; none of those tests was on a magnet."}, "notes": ["In our tests HSE06's electronic permittivity was 5% below the measured one in MnO, and 7 to 25% below PBEsol+U's in four oxides.", "By symmetry, the optical modes are 28A′ + 29A″, seen in both Raman and infrared spectra.", "Only a few kinds of bond are examined in naming a mode's motion, so it may also stretch others.", "The lines are at their harmonic, transverse frequencies. Stability away from Γ wasn't calculated. Intensities are areas, averaged over directions and for a mole of the formula as it's written. A relative one has the largest as 100. Brackets give the direction of the field that is absorbed. Only the main shares of the kinetic energy are given.", "The values leave out spin–orbit coupling.", "The remaining notes are on the crystal's structure and ground state.", "In our tests on oxides, the gap in r²SCAN with a U missed measured ones by 0.5 eV on average, and was about as often too wide as too narrow.", "r²SCAN+U can choose the wrong magnetic order, or give one to a crystal that really has none."], "caution": "Some of these results are doubtful; see the notes after them.", "values": {"infrared_active_lines": 57, "strongest_line_cm-1": 371, "its_intensity_km_per_mol": 1078, "total_intensity_km_per_mol": 8802, "highest_polar_longitudinal_frequency_cm-1": 763, "lines": [{"frequency_cm-1": 81, "symmetry": "A′ (⊥ b)", "relative_intensity": 3, "raman_active": true, "kinetic_energy": "La 65%, Sn 16%"}, {"frequency_cm-1": 98, "symmetry": "A″ (∥ b)", "relative_intensity": 0, "raman_active": true, "kinetic_energy": "La 36%, Zn 26%, O 21%"}, {"frequency_cm-1": 112, "symmetry": "A″ (∥ b)", "relative_intensity": 0, "raman_active": true, "kinetic_energy": "La 76%"}, {"frequency_cm-1": 113, "symmetry": "A′ (⊥ b)", "relative_intensity": 1, "raman_active": true, "kinetic_energy": "Zn 85%"}, {"frequency_cm-1": 121, "symmetry": "A″ (∥ b)", "relative_intensity": 1, "raman_active": true, "kinetic_energy": "Zn 55%, Sn 20%"}, {"frequency_cm-1": 122, "symmetry": "A′ (⊥ b)", "relative_intensity": 2, "raman_active": true, "kinetic_energy": "O 26%, Sn 25%, Zn 20%"}, {"frequency_cm-1": 140, "symmetry": "A″ (∥ b)", "relative_intensity": 0, "raman_active": true, "kinetic_energy": "O 36%, La 27%, Zn 20%"}, {"frequency_cm-1": 144, "symmetry": "A″ (∥ b)", "relative_intensity": 0, "raman_active": true, "kinetic_energy": "Sn 40%, Fe 24%"}, {"frequency_cm-1": 147, "symmetry": "A′ (⊥ b)", "relative_intensity": 7, "raman_active": true, "kinetic_energy": "La 54%, Zn 22%"}, {"frequency_cm-1": 163, "symmetry": "A′ (⊥ b)", "relative_intensity": 2, "raman_active": true, "kinetic_energy": "O 64%, Zn 22%"}, {"frequency_cm-1": 165, "symmetry": "A″ (∥ b)", "relative_intensity": 0, "raman_active": true, "kinetic_energy": "La 35%, Sn 27%, Zn 21%"}, {"frequency_cm-1": 168, "symmetry": "A″ (∥ b)", "relative_intensity": 2, "raman_active": true, "kinetic_energy": "Zn 28%, O 25%, Sn 25%"}, {"frequency_cm-1": 170, "symmetry": "A′ (⊥ b)", "relative_intensity": 7, "raman_active": true, "kinetic_energy": "La 53%, Sn 22%"}, {"frequency_cm-1": 174, "symmetry": "A″ (∥ b)", "relative_intensity": 6, "raman_active": true, "kinetic_energy": "La 29%, O 27%, Fe 23%"}, {"frequency_cm-1": 175, "symmetry": "A′ (⊥ b)", "relative_intensity": 13, "raman_active": true, "kinetic_energy": "Sn 27%, Zn 26%, Fe 19%"}, {"frequency_cm-1": 180, "symmetry": "A″ (∥ b)", "relative_intensity": 0, "raman_active": true, "kinetic_energy": "Zn 61%, Fe 16%"}, {"frequency_cm-1": 205, "symmetry": "A′ (⊥ b)", "relative_intensity": 26, "raman_active": true, "kinetic_energy": "Zn 31%, O 31%, Fe 22%"}, {"frequency_cm-1": 215, "symmetry": "A″ (∥ b)", "relative_intensity": 8, "raman_active": true, "kinetic_energy": "O 64%, Fe 24%"}, {"frequency_cm-1": 225, "symmetry": "A′ (⊥ b)", "relative_intensity": 35, "raman_active": true, "kinetic_energy": "O 55%, Fe 18%, Sn 15%"}, {"frequency_cm-1": 246, "symmetry": "A″ (∥ b)", "relative_intensity": 9, "raman_active": true, "kinetic_energy": "O 48%, Fe 24%, Sn 19%"}, {"frequency_cm-1": 254, "symmetry": "A′ (⊥ b)", "relative_intensity": 25, "raman_active": true, "kinetic_energy": "O 42%, Fe 26%"}, {"frequency_cm-1": 257, "symmetry": "A″ (∥ b)", "relative_intensity": 30, "raman_active": true, "kinetic_energy": "O 50%, Fe 41%"}, {"frequency_cm-1": 262, "symmetry": "A″ (∥ b)", "relative_intensity": 34, "raman_active": true, "kinetic_energy": "O 57%, Fe 24%, Sn 15%"}, {"frequency_cm-1": 263, "symmetry": "A′ (⊥ b)", "relative_intensity": 3, "raman_active": true, "kinetic_energy": "O 40%, Fe 27%, Sn 21%"}, {"frequency_cm-1": 271, "symmetry": "A″ (∥ b)", "relative_intensity": 66, "raman_active": true, "kinetic_energy": "O 86%"}, {"frequency_cm-1": 275, "symmetry": "A′ (⊥ b)", "relative_intensity": 26, "raman_active": true, "kinetic_energy": "O 50%, Fe 38%"}, {"frequency_cm-1": 280, "symmetry": "A′ (⊥ b)", "relative_intensity": 4, "raman_active": true, "kinetic_energy": "O 49%, Sn 23%, Fe 20%"}, {"frequency_cm-1": 290, "symmetry": "A″ (∥ b)", "relative_intensity": 1, "raman_active": true, "kinetic_energy": "O 83%"}, {"frequency_cm-1": 295, "symmetry": "A′ (⊥ b)", "relative_intensity": 26, "raman_active": true, "kinetic_energy": "O 57%, Fe 30%"}, {"frequency_cm-1": 311, "symmetry": "A″ (∥ b)", "relative_intensity": 21, "raman_active": true, "kinetic_energy": "O 38%, Fe 29%, Sn 20%"}, {"frequency_cm-1": 312, "symmetry": "A′ (⊥ b)", "relative_intensity": 85, "raman_active": true, "kinetic_energy": "O 81%"}, {"frequency_cm-1": 320, "symmetry": "A′ (⊥ b)", "relative_intensity": 0, "raman_active": true, "kinetic_energy": "O 95%"}, {"frequency_cm-1": 338, "symmetry": "A′ (⊥ b)", "relative_intensity": 8, "raman_active": true, "kinetic_energy": "O 82%"}, {"frequency_cm-1": 353, "symmetry": "A″ (∥ b)", "relative_intensity": 0, "raman_active": true, "kinetic_energy": "O 77%"}, {"frequency_cm-1": 368, "symmetry": "A″ (∥ b)", "relative_intensity": 9, "raman_active": true, "kinetic_energy": "O 84%"}, {"frequency_cm-1": 371, "symmetry": "A′ (⊥ b)", "relative_intensity": 100, "raman_active": true, "kinetic_energy": "O 77%"}, {"frequency_cm-1": 389, "symmetry": "A′ (⊥ b)", "relative_intensity": 14, "raman_active": true, "kinetic_energy": "O 95%"}, {"frequency_cm-1": 391, "symmetry": "A″ (∥ b)", "relative_intensity": 0, "raman_active": true, "kinetic_energy": "O 83%"}, {"frequency_cm-1": 406, "symmetry": "A″ (∥ b)", "relative_intensity": 7, "raman_active": true, "kinetic_energy": "O 96%"}, {"frequency_cm-1": 419, "symmetry": "A′ (⊥ b)", "relative_intensity": 44, "raman_active": true, "kinetic_energy": "O 92%"}, {"frequency_cm-1": 424, "symmetry": "A″ (∥ b)", "relative_intensity": 4, "raman_active": true, "kinetic_energy": "O 96%"}, {"frequency_cm-1": 441, "symmetry": "A′ (⊥ b)", "relative_intensity": 5, "raman_active": true, "kinetic_energy": "O 97%"}, {"frequency_cm-1": 446, "symmetry": "A′ (⊥ b)", "relative_intensity": 15, "raman_active": true, "kinetic_energy": "O 97%"}, {"frequency_cm-1": 459, "symmetry": "A″ (∥ b)", "relative_intensity": 7, "raman_active": true, "kinetic_energy": "O 92%"}, {"frequency_cm-1": 475, "symmetry": "A″ (∥ b)", "relative_intensity": 0, "raman_active": true, "kinetic_energy": "O 92%", "motion": "stretches Zn–O"}, {"frequency_cm-1": 488, "symmetry": "A′ (⊥ b)", "relative_intensity": 12, "raman_active": true, "kinetic_energy": "O 94%", "motion": "stretches Fe–O and Zn–O"}, {"frequency_cm-1": 513, "symmetry": "A′ (⊥ b)", "relative_intensity": 9, "raman_active": true, "kinetic_energy": "O 96%", "motion": "stretches Zn–O"}, {"frequency_cm-1": 517, "symmetry": "A″ (∥ b)", "relative_intensity": 10, "raman_active": true, "kinetic_energy": "O 93%"}, {"frequency_cm-1": 533, "symmetry": "A″ (∥ b)", "relative_intensity": 2, "raman_active": true, "kinetic_energy": "O 94%"}, {"frequency_cm-1": 539, "symmetry": "A′ (⊥ b)", "relative_intensity": 26, "raman_active": true, "kinetic_energy": "O 96%"}, {"frequency_cm-1": 582, "symmetry": "A″ (∥ b)", "relative_intensity": 8, "raman_active": true, "kinetic_energy": "O 95%"}, {"frequency_cm-1": 589, "symmetry": "A′ (⊥ b)", "relative_intensity": 8, "raman_active": true, "kinetic_energy": "O 97%", "motion": "stretches Fe–O"}, {"frequency_cm-1": 610, "symmetry": "A″ (∥ b)", "relative_intensity": 1, "raman_active": true, "kinetic_energy": "O 94%", "motion": "stretches Fe–O"}, {"frequency_cm-1": 619, "symmetry": "A′ (⊥ b)", "relative_intensity": 45, "raman_active": true, "kinetic_energy": "O 95%", "motion": "stretches Fe–O"}, {"frequency_cm-1": 621, "symmetry": "A″ (∥ b)", "relative_intensity": 0, "raman_active": true, "kinetic_energy": "O 97%", "motion": "stretches Fe–O"}, {"frequency_cm-1": 708, "symmetry": "A′ (⊥ b)", "relative_intensity": 0, "raman_active": true, "kinetic_energy": "O 98%", "motion": "stretches Fe–O"}, {"frequency_cm-1": 712, "symmetry": "A″ (∥ b)", "relative_intensity": 39, "raman_active": true, "kinetic_energy": "O 97%", "motion": "stretches Fe–O"}]}, "structure": {"cell": {"a": 5.435, "b": 5.812, "c": 9.509, "beta": 124.7}, "sites": [["La", "2a", 0, 0.1948, 0], ["Zn", "2a", 0.4967, 0.1426, 0.4953], ["Fe", "2a", 0.7396, 0.2781, 0.2526], ["Sn", "2a", 0.2272, 0.2753, 0.7436], ["O", "2a", 0.0845, 0.0501, 0.3012], ["O", "2a", 0.3831, 0.4354, 0.2058], ["O", "2a", 0.4734, 0.0683, 0.6909], ["O", "2a", 0.5629, 0.2318, 0.0017], ["O", "2a", 0.8482, 0.2219, 0.4964], ["O", "2a", 0.9741, 0.455, 0.7988]], "relaxed_in": "r²SCAN+U (U = 2.5 eV on Fe)", "starting_structure": "a calculated one from the Alexandria database"}, "ground_state": {"method": "r²SCAN+U", "program": "dft", "energy_above_hull_meV_per_atom": 120, "magnetic_order": "antiferromagnetic"}, "notes_on_the_results": {"notes": ["The second strongest line, at 312 cm⁻¹, is 85% as strong as the strongest, so a small error could make them change places.", "The Born charges, as means over directions and each element's atoms, are 4.22 for La, 2.17 for Zn, 3.82 for Fe, 4.44 for Sn and −2.44 for O. A line's dipole needn't follow from the mean Born charges, since their principal values run from −3.66 to −1.40 for O."]}, "run_times": {"this_property": ["r²SCAN+U finite-difference Γ-point phonons with their ground state (40 atoms, 32 k-points, spin-polarised): 48 min on 16 vCPUs (Intel Xeon).", "r²SCAN+U single point with Berry-phase polarisation, 61 runs (40 atoms, 48 k-points, spin-polarised): 48 s to 2.2 min each on 16 vCPUs (Intel Xeon), summing to 72 min.", "HSE06 single point (40 atoms, 12 k-points, spin-polarised): 74 s on 16 vCPUs (Intel Xeon).", "HSE06 DFPT permittivity and Born charges with their ground state (40 atoms, 12 k-points, further k-points of its own for the field's response, spin-polarised): 17 min on 32 vCPUs (Intel Xeon).", "Together these used 41 vCPU-hours."]}}